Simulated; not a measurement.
{"reaction": "[Fe(H₂O)₆]³⁺ + C₆H₅O₇³⁻ ⇌ [Fe(C₆H₅O₇)(H₂O)₃] + 3 H₂O", "what": "Binding of C₆H₅O₇³⁻, to give Fe(III) with 1 × citrate, at a net charge of 0", "ligand": {"name": "citrate", "as_a_neutral_molecule": "C₆H₈O₇", "SMILES_without_its_movable_protons,_and_with_its_donors_numbered": "[O-:1]C(CC([O-:4])=[O:5])(CC([O-:6])=[O:7])C([O-:2])=[O:3]"}, "about": "An equilibrium in water at 25 °C and infinite dilution, of the sort that decides what wet etches, cleans and polishes dissolve and keep in solution. A complex here has one central atom, and is given in its lowest form found, with whatever number of bound waters that has. Ions and ligands are crossed to fill series, so many of these species would really precipitate, polymerise or react further, or form too slowly to be seen, and none of that is considered.", "series": ["Binding of C₆H₅O₇³⁻, to give M(III) with 1 × citrate, at a net charge of 0", "Binding of L, with a charge of −3, to give Fe(III) with 1 × L, at a net charge of 0", "Binding of C₆H₅O₇³⁻, to give Fe(III) with n × citrate, at a net charge of +3 − 3n"], "method": {"solvent": "There are two models of the water, both inside a continuum. The fuller one gives each solute 12 explicit outer waters, beyond any that are bound to its centre. The other has no outer waters. The continuum has no hydrogen bonds, and hydrates small or highly charged ions too weakly, so without outer waters a reaction that neutralises charge is often too favourable by many powers of ten.", "structures": "The learned potential OrbMol-v2, with a cheap continuum and corrections from DFT, searched the number of bound waters, the donors, the protons' places, the shape and the conformation. The lowest forms were then relaxed in B3LYP-D4 by PySCF, in C-PCM water with SMD's radii, with def2-SVP on H to F, def2-TZVP on heavier atoms (less the main groups' f functions), and diffuse functions on N, chalcogens and halogens. They were ranked by their free energy in ωB97M-V, the main method, less 8 kJ/mol for each bound water, which is our estimate of its gain from outer waters. The lowest was given outer waters, as were any close second and any likely form with one or two more bound waters, which may last only among outer ones. The lowest of those was then taken, by that method and the potential's vibrations, or by DFT's own where those were in doubt. It's used in every method. The model with no outer waters uses the form from which that cluster was begun, which needn't be its own lowest. Except under its clusters, a species is described below as it is with no outer waters.", "outer_waters": "The learned potential searched about 250 arrangements of the outer waters on that form, and B3LYP-D4 relaxed the whole of the likeliest cluster in which the solute keeps its protons and ligands. Its vibrations are from one-sided differences of DFT's forces, less the potential's estimate of their anharmonic error. A solute X has the chemical potential of X(H₂O)₁₂, less that of (H₂O)₁₂ at a twelfth of the liquid's concentration. One minimum so stands for the liquid's many arrangements. Bound waters may come off as it relaxes, which leaves more than 12 outer ones, and those further ones are subtracted at water's own chemical potential. The solute's conformation isn't searched again among the waters, so it may keep an inner hydrogen bond that they would really open. A free ligand, or an ion with only water's ligands, usually has the mean of two or three independent searches. Any CCSD(T) value with outer waters is ωB97M-V's, plus what CCSD(T) changes in the reaction without them, in which each proton is for this counted as H₃O⁺ less H₂O. There is none if a species has another form among the waters.", "free_energies": "All methods share the terms for nuclear motion: a rigid rotor with B3LYP-D4's unscaled harmonic vibrations, from differences of its forces, with Grimme's free-rotor entropy for modes under about 100 cm⁻¹. Small imaginary wavenumbers, which waters' nearly free turns often give, count as real. The terms include the spin's multiplicity and the symmetry number, which for a complex and its clusters is that of its donors on the nearest ideal polyhedron, halved if it's chiral and its ligand isn't. A linear complex has the whole molecule's, if that is larger. Other forms, conformers and orbital degeneracy aren't counted. Solutes are at 1 mol/L, and water is the pure liquid.", "stand_ins": "So it searched again, with a closed-shell element standing in for the centre, for the forms of [Fe(C₆H₅O₇)(H₂O)₃]. DFT relaxed both results with the real element, and the second was taken if it was clearly lower or a new form.", "energies": "Final energies are single points by PySCF, in the def2-TZVPD basis with density fitting, in SMD's continuum of water at 25 °C, with SMD18's radii for Br and I and at least 2 Å for each metal. Elements past Kr have def2's scalar-relativistic core potentials, and there is no other relativity, no spin–orbit coupling and no counterpoise correction. The second continuum is C-PCM, with 1.2 times the van der Waals radii (1.32 Å for H, and at least 2.4 Å for metals) and no surface tensions. The values in a vacuum are on the same structures. There most ions with two or more negative charges don't bind their last electrons, which only the basis holds in. Open shells are unrestricted. Several fillings of the centre's open shell were tried where its levels lie close.", "water": "With outer waters, a water molecule's chemical potential is the step from (H₂O)₁₂ to (H₂O)₁₃, by the means of about 16 searches of each. Without them, it's that of one molecule in the continuum, at 55.34 mol/L.", "properties": "Charges, spins and Wiberg's bond orders are of ωB97M-V's orbitals in SMD, in intrinsic atomic orbitals that are built on the free atoms' Hartree–Fock orbitals. The frontier levels are that calculation's too, where the lowest empty one is often a diffuse state, and the dipole is about the centre of mass.", "tests": "Of 464 species that were searched again with twice the starts, 13 came out over 14 kJ/mol lower with outer waters, which is 2.5 powers of ten in a constant, and 13 as much higher. The largest fall was 25 kJ/mol. Of 925 searches of outer waters on ions that had several, 1 ended over 25 kJ/mol above their middle one, or the lower of two. Such a stray is left out, but wouldn't be noticed in a complex with a ligand, which nearly always has only one. In 189 reactions with no outer waters, ωB97M-V/def2-QZVPPD was 2.9 kJ/mol from the main method on average (4.2% of their free energies' mean size). In 189 reactions with no outer waters, ωB97M-V by Psi4 was 0.9 kJ/mol from the main method on average (1.3% of their free energies' mean size).", "runs": "The runs below include those on rival forms, whose warnings needn't apply to the forms that are used."}, "results": [{"model": "with 12 outer waters", "equation": "[Fe(H₂O)₆]³⁺ + C₆H₅O₇³⁻ ⇌ [Fe(C₆H₅O₇)(H₂O)₃] + 3 H₂O", "known_error": "Against 553 binding constants that were measured, or follow from measured constants, ωB97M-V's values with 12 outer waters were 2.5 powers of ten off on average (50% of their mean size), with a mean error of +1.8. The other methods' average misses were: PBE0-D3(BJ) 3.3, r²SCAN-D4 2.9, CCSD(T) 2.5 (on 131). Between like-charged cases that differ only in the ion or the ligand, the 2741 changes were off by 67% of their measured mean size, and 92% of the 1754 of a power of ten or more had the right sign. Within one oxidation state, the 2708 changes were off by 67% of their measured mean size, and 92% of the 1736 of a power of ten or more had the right sign. The check of ωB97M-V, whose marks were 2 powers of ten, 50% and 85%, was missed. For the 80 with a ligand that we class, like this one, as binding by three or more donors, the mean error was +6.2, with a standard deviation of 4.0. For the 7 with this case's charges, the mean error was +5.8, with a standard deviation of 2.9. For the 19 with this ion, the mean error was +2.4, with a standard deviation of 4.2. For the 14 with this ligand, the mean error was +4.2, with a standard deviation of 1.5.", "scatter": "Independent searches of one solute's outer waters scatter by about 6 kJ/mol, which here is a standard deviation of about 1.3 in the value.", "log₁₀ K of binding": {"ωB97M-V": 16.3, "PBE0-D3(BJ)": 19.7, "r²SCAN-D4": 19.4}, "agreement": "The 3 methods agree in sign, and span 3.4, or 21% of ωB97M-V's value. They share the structures and the model of the water, whose errors aren't in that spread."}, {"model": "with no outer waters", "equation": "[Fe(H₂O)₆]³⁺ + C₆H₅O₇³⁻ ⇌ [Fe(C₆H₅O₇)(H₂O)₃] + 3 H₂O", "known_error": "Against 553 binding constants that were measured, or follow from measured constants, ωB97M-V's values with no outer waters were 9.3 powers of ten off on average (185% of their mean size), with a mean error of +9.3. The other methods' average misses were: PBE0-D3(BJ) 10.0, r²SCAN-D4 10.1, LC-ωPBE-D3(BJ) 10.4, CCSD(T) 9.1 (on 188). Between like-charged cases that differ only in the ion or the ligand, the 2741 changes were off by 121% of their measured mean size, and 93% of the 1754 of a power of ten or more had the right sign. Within one oxidation state, the 2708 changes were off by 120% of their measured mean size, and 93% of the 1736 of a power of ten or more had the right sign. The check of ωB97M-V, whose marks were 2 powers of ten, 50% and 85%, was missed. For the 80 with a ligand that we class, like this one, as binding by three or more donors, the mean error was +16.8, with a standard deviation of 9.9. For the 7 with this case's charges, the mean error was +27.5, with a standard deviation of 6.1. For the 19 with this ion, the mean error was +18.2, with a standard deviation of 9.7. For the 14 with this ligand, the mean error was +14.1, with a standard deviation of 5.5.", "log₁₀ K of binding": {"ωB97M-V": 39.6, "PBE0-D3(BJ)": 41.7, "r²SCAN-D4": 42.7, "LC-ωPBE-D3(BJ)": 41.8}, "agreement": "The 4 methods agree in sign, and span 3.1, or 8% of ωB97M-V's value. They share the structures and the model of the water, whose errors aren't in that spread.", "in_another_continuum": {"ωB97M-V in C-PCM": 59.2}}], "free_energy's_parts_kJ_per_mol": {"ωB97M-V energy in a vacuum": -3399.8, "ωB97M-V SMD solvation": 3214.3, "B3LYP-D4 nuclear motion, with spin and symmetry": -40.4, "total with no outer waters": -225.9, "ωB97M-V change to the model with outer waters": 132.8, "total with 12 outer waters": -93.1}, "species": [{"species": "[Fe(H₂O)₆]³⁺", "spin": "sextet", "spins_tried": ["sextet"], "ωB97M-V_⟨S²⟩": 8.754, "coordination_number": 6, "shape": "octahedral", "bonds_to_the_centre": [{"donor": "H₂O", "B3LYP-D4_lengths_Å": [2.031, 2.032, 2.033, 2.034, 2.035, 2.036], "ωB97M-V_bond_orders": [0.27, 0.26, 0.27, 0.27, 0.27, 0.27]}], "ωB97M-V_charges_e": {"Fe": 2.03, "H₂O, on average": 0.16}, "ωB97M-V_spin_on_the_centre": 4.42, "most_positive_proton": {"on": "O", "ωB97M-V_charge_e": 0.46, "B3LYP-D4_bond_length_Å": 0.974}, "ωB97M-V_levels_eV": {"highest filled": -12.939, "lowest empty": -2.692}, "ωB97M-V_dipole_D": 3.85, "ωB97M-V_SMD_solvation_energy_kJ_per_mol": -1959.8, "B3LYP-D4_zero_point_energy_kJ_per_mol": 389.2, "symmetry_number": 24, "searched": {"relaxations by the learned potential": 264, "constitutions ranked by DFT": 7, "forms that DFT began to relax": 4}, "its_clusters_with_outer_waters": [{"hydrogen_bonds_given_to_the_outer_waters": 12, "hydrogen_bonds_taken_from_them": 2, "ωB97M-V_charge_on_them_e": 1.03, "B3LYP-D4_bonds_to_the_centre_Å": {"H₂O": [2.023, 2.024, 2.038, 2.044, 2.055, 2.057]}, "ωB97M-V_chemical_potential_less_that_with_no_outer_waters_kJ_per_mol": -102.1}, {"hydrogen_bonds_given_to_the_outer_waters": 12, "hydrogen_bonds_taken_from_them": 1, "ωB97M-V_charge_on_them_e": 1.04, "B3LYP-D4_bonds_to_the_centre_Å": {"H₂O": [2.01, 2.022, 2.025, 2.03, 2.066, 2.083]}, "ωB97M-V_chemical_potential_less_that_with_no_outer_waters_kJ_per_mol": -101.3}, {"hydrogen_bonds_given_to_the_outer_waters": 12, "hydrogen_bonds_taken_from_them": 1, "ωB97M-V_charge_on_them_e": 1.06, "B3LYP-D4_bonds_to_the_centre_Å": {"H₂O": [2.021, 2.022, 2.025, 2.046, 2.066, 2.074]}, "ωB97M-V_chemical_potential_less_that_with_no_outer_waters_kJ_per_mol": -102.6}]}, {"species": "C₆H₅O₇³⁻", "spin": "singlet", "the_ligands'_movable_protons_are_on": {"alcohol O": 1}, "most_positive_proton": {"on": "O", "ωB97M-V_charge_e": 0.385, "B3LYP-D4_bond_length_Å": 0.98}, "ωB97M-V_most_negative_donor's_charge_e": -0.79, "ωB97M-V_levels_eV": {"highest filled": -9.117, "lowest empty": 1.081}, "ωB97M-V_dipole_D": 4.81, "ωB97M-V_SMD_solvation_energy_kJ_per_mol": -1658.4, "B3LYP-D4_zero_point_energy_kJ_per_mol": 300.8, "symmetry_number": 1, "searched": {"relaxations by the learned potential": 264, "constitutions ranked by DFT": 3, "forms that DFT began to relax": 4}, "its_clusters_with_outer_waters": [{"hydrogen_bonds_given_to_the_outer_waters": 0, "hydrogen_bonds_taken_from_them": 10, "ωB97M-V_charge_on_them_e": -0.82, "ωB97M-V_chemical_potential_less_that_with_no_outer_waters_kJ_per_mol": -39.9}, {"hydrogen_bonds_given_to_the_outer_waters": 0, "hydrogen_bonds_taken_from_them": 12, "ωB97M-V_charge_on_them_e": -0.9, "ωB97M-V_chemical_potential_less_that_with_no_outer_waters_kJ_per_mol": -43.4}, {"hydrogen_bonds_given_to_the_outer_waters": 0, "hydrogen_bonds_taken_from_them": 12, "ωB97M-V_charge_on_them_e": -0.86, "ωB97M-V_chemical_potential_less_that_with_no_outer_waters_kJ_per_mol": -43.7}]}, {"species": "[Fe(C₆H₅O₇)(H₂O)₃]", "spin": "sextet", "spins_tried": ["sextet"], "ωB97M-V_⟨S²⟩": 8.756, "coordination_number": 6, "shape": "octahedral", "opposite_each_other": ["H₂O and alcohol O of C₆H₅O₇", "H₂O and carboxyl O (like atom 2) of C₆H₅O₇", "H₂O and carboxyl O (like atom 4) of C₆H₅O₇"], "bonds_to_the_centre": [{"donor": "alcohol O of C₆H₅O₇", "B3LYP-D4_lengths_Å": [1.906], "ωB97M-V_bond_orders": [0.48]}, {"donor": "carboxyl O (like atom 4) of C₆H₅O₇", "B3LYP-D4_lengths_Å": [1.975], "ωB97M-V_bond_orders": [0.34]}, {"donor": "carboxyl O (like atom 2) of C₆H₅O₇", "B3LYP-D4_lengths_Å": [2.012], "ωB97M-V_bond_orders": [0.32]}, {"donor": "H₂O", "B3LYP-D4_lengths_Å": [2.114, 2.119, 2.141], "ωB97M-V_bond_orders": [0.19, 0.18, 0.18]}], "ωB97M-V_charges_e": {"Fe": 1.9, "C₆H₅O₇": -2.23, "H₂O, on average": 0.11}, "ωB97M-V_spin_on_the_centre": 4.3, "the_ligands'_movable_protons_are_on": {"carboxyl O (like atom 4)": 1}, "most_positive_proton": {"on": "O", "ωB97M-V_charge_e": 0.445, "B3LYP-D4_bond_length_Å": 0.972}, "ωB97M-V_levels_eV": {"highest filled": -9.772, "lowest empty": -1.133}, "ωB97M-V_dipole_D": 25.13, "ωB97M-V_SMD_solvation_energy_kJ_per_mol": -311.6, "B3LYP-D4_zero_point_energy_kJ_per_mol": 503.1, "symmetry_number": 0.5, "searched": {"relaxations by the learned potential": 1232, "constitutions ranked by DFT": 128, "forms that DFT began to relax": 24}, "other_forms": [{"form": "[Fe(C₆H₆O₇)(OH)(H₂O)₂]", "spin": "sextet", "shape": "octahedral", "donors": {"alcohol OH of C₆H₆O₇": 1, "carboxyl O (like atom 4) of C₆H₆O₇": 1, "carboxyl O (like atom 2) of C₆H₆O₇": 1, "H₂O": 2, "OH": 1}, "the_ligands'_movable_protons_are_on": {"alcohol O, bound to the centre": 1, "carboxyl O (like atom 4)": 1}, "free_energy_above_it_with_no_outer_waters_kJ_per_mol": {"ωB97M-V": 13.6, "PBE0-D3(BJ)": 19.0, "r²SCAN-D4": 18.7, "LC-ωPBE-D3(BJ)": 16.4}}], "B3LYP-D4_harmonic_wavenumbers_cm⁻¹": "46 53 70 73 76 81 84 100 108 119 143 153 155 186 208 220 229 258 270 294 315 320 325 339 343 376 400 405 432 455 518 543 565 585 587 593 611 619 676 718 740 823 842 895 899 915 936 949 1058 1090 1159 1198 1261 1292 1307 1337 1350 1353 1389 1397 1454 1569 1573 1576 1630 1676 1749 2996 3058 3061 3123 3158 3730 3738 3741 3808 3813 3820", "B3LYP-D4_atoms_Å": "Fe 0.000 0.000 0.000; O 1.335 -0.367 1.309; C 2.319 0.652 1.273; C 3.277 0.410 0.090; C 2.660 0.224 -1.296; O 1.381 0.031 -1.411; O 3.405 0.231 -2.282; C 3.108 0.649 2.594; C 2.254 0.733 3.844; O 1.081 0.111 3.803; O 2.617 1.299 4.863; C 1.585 2.015 1.060; O 0.418 1.901 0.512; O 2.110 3.084 1.368; H 3.839 -0.516 0.298; H 4.016 1.222 0.025; H 3.659 -0.304 2.658; H 3.843 1.462 2.613; O -0.492 -2.040 -0.255; O -1.403 0.537 -1.494; O -1.684 0.100 1.318; H 0.948 -0.255 2.872; H -1.428 -2.270 -0.390; H -0.160 -2.649 0.426; H -1.210 0.284 -2.412; H -2.339 0.324 -1.340; H -1.922 -0.734 1.758; H -1.587 0.757 2.028", "forms_compared_with_outer_waters": {"about": "Each is from its own search, and as DFT left it. Their free energies are by ωB97M-V and the learned potential's vibrations, and are unsure by about 10 kJ/mol. ", "forms": [{"form": "[Fe(C₆H₅O₇)(H₂O)₃]", "spin": "sextet", "shape": "octahedral", "donors": {"alcohol O of C₆H₅O₇": 1, "carboxyl O (like atom 4) of C₆H₅O₇": 1, "carboxyl O (like atom 2) of C₆H₅O₇": 1, "H₂O": 3}, "the_ligands'_movable_protons_are_on": {"carboxyl O (like atom 4)": 1}, "free_energy_kJ_per_mol": 0}, {"form": "[Fe(C₆H₆O₇)(OH)(H₂O)₂]", "spin": "sextet", "shape": "octahedral", "donors": {"alcohol OH of C₆H₆O₇": 1, "carboxyl O (like atom 4) of C₆H₆O₇": 1, "carboxyl O (like atom 2) of C₆H₆O₇": 1, "H₂O": 2, "OH": 1}, "the_ligands'_movable_protons_are_on": {"alcohol O, bound to the centre": 1, "carboxyl O (like atom 4)": 1}, "free_energy_kJ_per_mol": 13}]}, "its_clusters_with_outer_waters": [{"hydrogen_bonds_given_to_the_outer_waters": 6, "hydrogen_bonds_taken_from_them": 6, "ωB97M-V_charge_on_them_e": 0.1, "B3LYP-D4_bonds_to_the_centre_Å": {"alcohol O of C₆H₅O₇": [1.954], "carboxyl O (like atom 4) of C₆H₅O₇": [1.983], "carboxyl O (like atom 2) of C₆H₅O₇": [2.037], "H₂O": [2.017, 2.1, 2.104]}, "ωB97M-V_chemical_potential_less_that_with_no_outer_waters_kJ_per_mol": -38.6}], "the_first_cluster's_B3LYP-D4_atoms_Å": "Fe 0.000 0.000 0.000; O 1.498 -0.331 1.210; C 2.486 0.671 1.053; C 3.335 0.391 -0.204; C 2.579 0.194 -1.513; O 1.305 0.010 -1.492; O 3.215 0.185 -2.582; C 3.390 0.695 2.297; C 2.648 0.808 3.613; O 1.464 0.225 3.683; O 3.120 1.376 4.591; C 1.747 2.033 0.875; O 0.537 1.913 0.447; O 2.304 3.110 1.105; H 3.895 -0.543 -0.028; H 4.079 1.186 -0.350; H 3.941 -0.260 2.335; H 4.128 1.503 2.236; O -0.464 -2.035 -0.263; O -1.405 0.508 -1.355; O -1.459 0.087 1.507; H 1.243 -0.153 2.768; H -1.409 -2.215 -0.047; H 0.125 -2.607 0.305; H -1.230 0.743 -2.308; H -2.378 0.589 -1.141; H -2.147 -0.602 1.349; H -1.956 0.951 1.533; O -2.925 2.342 1.355; H -2.387 3.034 0.892; H -3.302 2.762 2.142; O 1.191 -0.498 -4.480; H 1.934 -0.224 -3.896; H 0.802 -1.271 -4.009; O 1.448 -3.047 1.294; H 1.727 -2.101 1.329; H 2.145 -3.503 0.798; O -0.872 1.172 -3.877; H -1.580 0.918 -4.489; H -0.086 0.618 -4.140; O -2.001 3.600 -2.803; H -1.695 3.720 -1.872; H -1.454 2.874 -3.163; O -3.956 0.729 -0.668; H -4.269 1.314 -1.404; H -3.791 1.333 0.090; O -1.237 3.856 -0.148; H -0.577 3.133 -0.014; H -0.743 4.634 0.194; O 0.790 5.469 0.902; H 1.329 4.648 0.997; H 0.687 5.804 1.806; O -4.464 2.401 -2.753; H -5.141 3.084 -2.626; H -3.600 2.890 -2.772; O -3.137 -1.763 0.390; H -3.606 -1.051 -0.097; H -3.822 -2.330 0.774; O 0.060 -2.619 -3.031; H -0.140 -2.392 -2.098; H -0.775 -2.953 -3.390; O 1.658 1.371 6.984; H 2.139 1.350 6.127; H 0.834 0.893 6.809"}], "run_times": ["a search by a learned potential (OrbMol-v2, with a cheap continuum), with single points by B3LYP-D4 in C-PCM water in PySCF, 2 runs (3 to 22 atoms): 18 to 140 s each on 8 vCPUs (AMD EPYC, Intel Xeon).", "relaxation of the likeliest forms by B3LYP-D4 in C-PCM water, in PySCF, 2 runs (18 to 22 atoms): 375 to 554 s each on 8 vCPUs (AMD EPYC).", "a search by a learned potential (OrbMol-v2, with a cheap continuum), with single points and forces by B3LYP-D4 in C-PCM water in PySCF (22 atoms): 166 s on 8 vCPUs (AMD EPYC).", "relaxation of the likeliest forms by B3LYP-D4 in C-PCM water, in PySCF (3 atoms): 17 s on 4 vCPUs (AMD EPYC).", "vibrations by B3LYP-D4 in C-PCM water, in PySCF (3 atoms): 5 s on 4 vCPUs (AMD EPYC).", "def2-TZVPD single points in PySCF, in four functionals in SMD water, and in ωB97M-V also in C-PCM and a vacuum, 8 runs (3 to 22 atoms): 11 to 854 s each on 4 vCPUs (AMD EPYC).", "vibrations by B3LYP-D4 in C-PCM water, in PySCF, 2 runs (18 to 19 atoms): 273 to 302 s each on 16 vCPUs (AMD EPYC).", "a search of outer waters by a learned potential (OrbMol-v2, with a cheap continuum), 8 runs (54 to 64 atoms): 899 to 1,425 s each on 32 vCPUs (AMD EPYC, Intel Xeon).", "relaxation with outer waters by B3LYP-D4 in C-PCM water, in PySCF, 6 runs (54 to 55 atoms): 632 to 1,444 s each on 16 vCPUs (AMD EPYC, Intel Xeon).", "vibrations with outer waters by B3LYP-D4 in C-PCM water, in PySCF, 21 runs (54 to 64 atoms): 1,480 to 5,368 s each on 32 vCPUs (AMD EPYC, Intel Xeon).", "def2-TZVPD single points in PySCF, in three functionals in SMD water, 3 runs (55 atoms): 1,292 to 1,897 s each on 16 vCPUs (AMD EPYC).", "a search by a learned potential (OrbMol-v2, with a cheap continuum), with single points by B3LYP-D4 in C-PCM water in PySCF, 2 runs (18 to 34 atoms): 146 to 2,077 s each on 16 vCPUs (AMD EPYC, Intel Xeon).", "def2-TZVPD single points in PySCF, in three functionals in SMD water, 3 runs (54 atoms): 712 to 815 s each on 32 vCPUs (AMD EPYC).", "relaxation of the likeliest forms by B3LYP-D4 in C-PCM water, in PySCF, 4 runs (31 to 34 atoms): 380 to 1,648 s each on 16 vCPUs (AMD EPYC, Intel Xeon).", "a search by a learned potential (OrbMol-v2, with a cheap continuum), with single points and forces by B3LYP-D4 in C-PCM water in PySCF, 2 runs (34 atoms): 2,081 to 2,148 s each on 16 vCPUs (AMD EPYC).", "a search by a learned potential (OrbMol-v2, with a cheap continuum and a closed-shell stand-in for the centre), with single points and forces by B3LYP-D4 in C-PCM water in PySCF (34 atoms): 2,240 s on 16 vCPUs (AMD EPYC).", "def2-TZVPD single points in PySCF, in four functionals in SMD water, and in ωB97M-V also in C-PCM and a vacuum, 6 runs (28 to 31 atoms): 1,646 to 2,236 s each on 8 vCPUs (AMD EPYC, Intel Xeon).", "def2-TZVPD single points in PySCF, in four functionals in SMD water, and in ωB97M-V also in C-PCM and a vacuum (34 atoms): 1,315 s on 16 vCPUs (AMD EPYC).", "vibrations by B3LYP-D4 in C-PCM water, in PySCF, 2 runs (28 atoms): 858 to 962 s each on 32 vCPUs (AMD EPYC).", "relaxation with outer waters by B3LYP-D4 in C-PCM water, in PySCF, 2 runs (64 atoms): 1,851 to 2,206 s each on 32 vCPUs (AMD EPYC, Intel Xeon).", "def2-TZVPD single points in PySCF, in three functionals in SMD water, 2 runs (64 atoms): 1,602 to 1,892 s each on 60 vCPUs (AMD EPYC, Intel Xeon)."]}